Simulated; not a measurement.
{"formula": "Am2TiO4", "space_group": "I4/mmm", "property": "optical response and colour of a metal", "method": {"name": "r²SCAN+U (U = 1.4 eV on Ti)", "program": "dft", "known_error": "In our tests on 21 metals, its reflectance near 633 nm missed the measured one by 4 percentage points in the median, but by 19 to 28 in copper, TiN and AuAl₂, and in an earlier test by 38 in VN."}, "notes": ["The spectrum is that of independent particles, without local fields or spin–orbit coupling. The free electrons' damping isn't calculated, but taken as 0.1 eV. The transitions between bands are smeared by 0.1 eV, and their lifetimes, which would smooth peaks and dips, are left out.", "A reflectance is a flat surface's at normal incidence, and the colour is that of its mirror reflection in daylight. They and ε are means over polarisations. The film is free-standing and has that mean ε, and the sunlight is AM1.5G. The sphere is far smaller than the wavelength, and a value for a range is a mean over photon energy. The dip is the lowest clear local minimum from 390 to 750 nm, and its place is only rough.", "These are the figures of the magnetic order that is given, and can change much with that order. The plasma energy and colour can be far off if the moments are false. Correlation, which makes the electrons of a narrow f band heavier, is left out, so the real plasma energies are probably lower. r²SCAN+U misplaces the f levels of Am, so the transitions from or to them are unreliable.", "The remaining notes are on the crystal's structure and ground state.", "Rough estimates, from structures that learned potentials relaxed, put some other structures of this formula higher, and DFT didn't calculate them.", "Nearly all the compounds of Am from which the hull is built are copies of like elements' compounds, so a missing competing phase is likelier than usual.", "A partly filled 5f shell has several states in r²SCAN, and a calculation can end in one that is up to 0.1 eV per atom above the lowest, with another gap and another ranking of the magnetic orders. In our tests against measurement, r²SCAN bound trivalent americium too weakly, by about 0.8 eV for each Am atom, and tetravalent by 0.4. So it can make americium divalent where it really isn't.", "The ground state's moments on americium are the spins alone, without the orbital moments that spin–orbit coupling brings. In trivalent americium, the usual kind, the orbital moment cancels the spin, so americium may really have no moment.", "r²SCAN puts the filled 5f levels of americium too high and the empty ones too low, which can close a gap, and then makes its magnetic order unreliable.", "r²SCAN+U can choose the wrong magnetic order, or give one to a crystal that really has none."], "caution": "Some of these results are doubtful; see the notes after them.", "structure": {"cell": {"a": 3.906, "c": 12.349}, "sites": [["Am", "4e", 0, 0, 0.3552], ["Ti", "2a", 0, 0, 0], ["O", "4c", 0, 0.5, 0], ["O", "4e", 0, 0, 0.1636]], "relaxed_in": "r²SCAN+U (U = 1.4 eV on Ti)", "starting_structure": "a guess, made by putting other elements into another crystal's structure, with its cell estimated from like compounds, by learned potentials and a fit to DFT's volumes"}, "values": {"unscreened_plasma_energy_of_free_electrons_eV": null, "polarisation_of_plasmon_and_onset": "none, as they are those of the mean ε", "lowest_plasmon_eV": null, "interband_onset_eV": null, "reflectance_percent": {"450 nm": 17, "550 nm": 11, "633 nm": 20, "650 nm": 25}, "permittivity_at_633_nm": {"ε1": 0.41, "ε2": 2.8}, "dip_in_reflectance": {"wavelength_nm": 580, "reflectance_percent": 9}, "interband_ε2": {"0.5 eV": 13, "0.75 eV": 11, "1 eV": 12, "1.25 eV": 15, "1.5 eV": 9.9, "2 eV": 2.4, "3 eV": 2.9, "5 eV": 3.8}, "colour_CIELAB": {"L*": 41, "a*": 11, "b*": -11, "C*": 16}, "sunlight_absorbed_by_an_opaque_piece_percent": 70, "daylight_through_a_10_nm_film_percent": 81, "width_of_hyperbolic_range_eV": 0.0, "absorption_of_a_small_sphere_in_water_um2_per_um3": {"400 to 700 nm": 14, "700 to 1350 nm": 12}, "mean_interband_ε2_from_800_to_2500_nm": 12}, "ground_state": {"method": "r²SCAN+U", "program": "dft", "energy_above_hull_meV_per_atom": 3, "magnetic_order": "ferromagnetic", "kind_of_order_is_decided_in_this_method": false}, "notes_on_the_results": {"notes": ["In this method it is a semimetal, whose few free carriers depend on how the Fermi level is smeared. Their plasma energy comes out about 0.5 eV, which is too rough to count as a value, and the plasmon gets none either.", "Up to 8 eV, the mean ε₂ of the transitions between bands has local peaks of 15 at 1.2 eV, 3.0 at 3.1 eV and 5.0 at 6.8 eV. It is already over 1 at 0.3 eV, the lowest energy that is looked at, so no onset is given.", "At 633 nm, depending on the polarisation, it reflects 21% across c and 19% along c, a contrast of 2 points.", "Between 0.5 and 5 eV, a small sphere of it in water absorbs with its most prominent peak at 1.87 eV, where its cross-section for each volume is 29 μm² per μm³ and ε is −0.30 + 4.0i for the polarisation that absorbs most. The sphere's plasmon needs ε₁ near −3.5 and a small ε₂.", "From 1.28 eV to 1.50 eV, ε₁ is negative for one polarisation and positive for another, and that is the widest of several such stretches. But to count as hyperbolic it has to be larger in size than ε₂ in both, and no such range is 0.05 eV wide. Within that stretch it comes nearest at 1.39 eV, where ε is 1.2 + 13i across c and −1.0 + 12i along c.", "The remaining notes are on the crystal's structure and ground state.", "The magnetic order is undecided, since the lowest states are too close to rank with confidence.", "The crystal comes out as a metal with its U, which suits insulators: a U favours moments, and an order of charges or orbitals that would open a gap can be missed.", "Spin–orbit coupling takes the ground state's density of states at the Fermi level from 0.23 to 0.00 per eV per atom."]}, "run_times": {"this_property": ["r²SCAN+U single point with independent-particle optics (7 atoms, 1,024 k-points, 59 empty bands, k·p interpolation between the k-points, spin-polarised): 1.7 h on 4 vCPUs (Intel Xeon)."]}}